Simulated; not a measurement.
{"formula": "Cu2GeSe3", "space_group": "Cc", "property": "point defect", "of": {"defect": "Ge on Se's site", "site": ["Se", "4a", 0.3798, 0.0847, 0.1314]}, "method": {"name": "r²SCAN supercell at one k-point, searched from several starting structures in PBEsol, corrected for its size, and set against HSE06's band edges", "program": "VASP 6.6.1, with our DFT code for the band edges and the permittivity, and pydefect 0.10.1 for the correction", "known_error": "This sort of defect wasn't checked systematically, but donors' levels deeper than 0.1 eV were 0.4 eV from measured ones on average, and anion vacancies' 0.6 eV; formation energies were 0.5 eV off for Schottky and Frenkel pairs, nearly all in halides, and a like calculation of neutral oxygen vacancies was 0.8 eV off; those tests had no host whose gap r²SCAN closes."}, "notes": ["Aligned by the mean electrostatic potential, HSE06's valence-band top lies 0.48 eV below r²SCAN's, and its conduction-band bottom 0.09 eV below r²SCAN's, whose gap is 0.07 eV with the supercell's settings. Unless it is said below, a deep level stays put while those edges move, so its depth changes by that edge's shift.", "Only the nearest neighbours are listed, so longer bonds may be left out.", "The remaining notes are on the crystal's structure and ground state.", "r²SCAN puts Cu's and Ag's filled d levels too high, so such a compound's gap is typically 0.6 to 1.1 eV too narrow, and can close."], "caution": "Some of these results are doubtful; see the notes after them.", "values": {"host_band_gap_eV": 0.46, "stable_charges": [-1, -2], "further_charges_may_be_stable": true, "transition_levels": [{"charges": "-1/-2", "above_valence_band_eV": null, "below_conduction_band_eV": null}], "formation_energy_with_fermi_level_at_valence_band_top_eV": {"-1": null, "-2": 1.87}, "formation_energy_with_fermi_level_in_mid_gap_eV": null, "growth_for_these_energies": {"favours_the_defect": "most", "chemical_potentials_from_elements_at_0_K_eV": {"Ge": 0.0, "Se": -0.48}, "in_equilibrium_with": ["the phases into which the crystal would decompose, in its place", "elemental Ge", "solid Cu₅Ge₂Se₇ (structure by analogy)"]}}, "structure": {"cell": {"a": 6.784, "b": 11.822, "c": 6.826, "beta": 109.16}, "sites": [["Cu", "4a", 0, 0.0842, 0], ["Cu", "4a", 0.0117, 0.2521, 0.5025], ["Ge", "4a", 0.0228, 0.4129, 0.0196], ["Se", "4a", 0.3798, 0.0847, 0.1314], ["Se", "4a", 0.3851, 0.2498, 0.6321], ["Se", "4a", 0.3931, 0.4151, 0.1281]], "relaxed_in": "r²SCAN", "starting_structure": "a measured one from the Crystallography Open Database"}, "ground_state": {"method": "r²SCAN", "program": "our DFT code", "energy_above_hull_meV_per_atom": 12, "magnetic_order": "none"}, "notes_on_the_results": {"notes": ["Charges from 0 to −2 were calculated, in a supercell of 48 atoms whose images lie 10.4 Å apart. There, at one mean-value k-point, away from Γ, VASP relaxed eight defect structures with PBEsol, and then, with r²SCAN, the best at each charge that the defect held. A relaxation stops, often at its first step in the second functional, once it is predicted to gain under 4 meV more in the first or 8 meV in the second, and that gain is counted. One that runs out of steps may have up to 50 meV left. The size correction (after Kumagai and Oba) uses a static permittivity of 14.4 to 19.3 by axis, from our DFT code's perturbation theory with r²SCAN. That functional gives this crystal a direct gap of only 0.12 eV, so the permittivity is a rough one, from a coarse k-mesh that avoids the points of high symmetry. Of three sites it is on the one that is lowest at a charge of −2, by 0.62 and 0.98 eV in PBEsol. Its other charges were started only there, and on another site its levels may differ.", "The level (−1/−2) isn't settled: at a charge of −1, no state was found that holds its hole, but with a calculated band mass of 20 free-electron masses that would be bound too tightly for a hydrogen-like model. It isn't known whether the defect can turn positive.", "At a charge of −2, it has 2 Cu at 2.33 Å and 2 Ge at 2.44 Å, where Se had 2 Cu at 2.42 Å and 2 Ge at 2.48 to 2.51 Å.", "These energies put the crystal 12 meV per atom above its competing phases of other formulas, which is within the functional's error, so it is taken as level with them, which narrows the chemical potentials' range or fixes them.", "These further numbers aren't settled. With a calculated band mass of 20 free-electron masses, a hydrogen-like model would bind the hole at a charge of −1 by roughly 4 eV, though it doesn't hold for so tight an orbit.", "Whether a charge more positive than −1 is stable isn't known, since that turns on an energy that this method can't give.", "These numbers aren't settled, and are only for information. With the Fermi level at the valence-band top, the formation energy came out at 1.47 eV or less at a charge of 0 and 1.62 eV or less at −1. A bound isn't a run's energy, but that of the next charge with a weakly bound carrier added. In mid-gap the formation energy came out at 1.39 eV or less."]}, "run_times": {"this_property": ["Our DFT code, r²SCAN single point (12 atoms, 36 k-points): 11 s on 4 vCPUs (Intel Xeon 6975P-C).", "Our DFT code, HSE06 single point with band energies, 2 runs (12 atoms, 4×4×4 k-mesh): 3.0 min (bands at 4 k-points) and 3.8 min (bands at 5 k-points) on 16 vCPUs (AMD EPYC).", "Our DFT code, HSE06 single point (12 atoms, 4×4×4 k-mesh): 2.2 min on 16 vCPUs (AMD EPYC).", "Our DFT code, r²SCAN single point with band energies (12 atoms, 80 k-points, bands at 4 k-points): 23 s on 4 vCPUs (AMD EPYC).", "Our DFT code, r²SCAN DFPT permittivity and Born charges with their ground state (12 atoms, 36 k-points): 4.6 min on 16 vCPUs (AMD EPYC).", "Our DFT code, r²SCAN DFPT Γ-point phonons with their ground state (12 atoms, 36 k-points): 34 min on 16 vCPUs (AMD EPYC).", "pydefect, finite-size charge corrections, 6 runs: 2 to 3 s each on 4 vCPUs (AMD EPYC), summing to 14 s.", "Its runs, timed or not, include those on the perfect crystal, and any on an element, but not those behind its hull of competing phases."]}}